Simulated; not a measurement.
{"formula": "Ba5Bi2P", "space_group": "C2/c", "property": "surface energy and work function", "of": {"face": "(0 0 1)", "terminations": ["Ba, with Ba at 0.52 Å and BaBi at 1.65 Å beneath it as cut", "Ba, with BaBi at 1.13 Å beneath it as cut"]}, "method": {"name": "r²SCAN+rVV10 on a slab", "program": "dft", "known_error": "In our r²SCAN tests on four faces of Fe and Ni, work functions were 0.25 to 1.0 eV too low, and Fe's mean surface energy matched measurement; other magnets' are untested."}, "notes": ["The slab was started in the crystal's magnetic order, and no other was tried at the face.", "The surface stress is rough: in our test on one face of a metal, it went from 0.8 to 1.9 N/m with the mesh and the thickness.", "The cut breaks 7.9 Ba–Bi (3.54 to 3.79 Å), 6.6 Ba–Ba (4.18 to 4.30 Å) and 2.6 Ba–P (3.26 Å) bonds per nm², for the two new faces together.", "The slab's two sides differ, so its energy and stress are their means, and any pair of numbers is in the order of the terminations.", "The slab is bare and stoichiometric. A learned potential (PET-OMat) chose its cut and starting positions, from which r²SCAN+rVV10 relaxed it, with its middle held. A reconstruction may have been missed, and no other thickness was tried.", "The values leave out spin–orbit coupling."], "caution": "Some of these results are doubtful; see the notes after them.", "values": {"mean_surface_energy_J_per_m2": 0.54, "work_function_eV": [2.44, 1.75], "mean_tensile_surface_stress_averaged_over_directions_N_per_m": 0.2, "outer_atoms_move_out_from_slab_middle_A": [{"Ba": -0.01}, {"Ba": -0.44}]}, "structure": {"cell": {"a": 18.837, "b": 8.087, "c": 9.197, "beta": 93.84}, "sites": [["Ba", "4e", 0, 0.0796, 0.25], ["Ba", "8f", 0.0911, 0.3716, 0.9271], ["Ba", "8f", 0.2219, 0.0679, 0.307], ["Bi", "8f", 0.1026, 0.2121, 0.5676], ["P", "4c", 0.25, 0.25, 0]], "relaxed_in": "r²SCAN+rVV10", "starting_structure": "a calculated one from the Alexandria database", "slab": {"atoms": 32, "thickness_A": 18.4, "surface_cell": {"a": 8.09, "b": 10.25, "gamma": 66.8}}}, "ground_state": {"method": "r²SCAN+rVV10", "program": "dft", "energy_above_hull_meV_per_atom": 58, "magnetic_order": "ferromagnetic", "kind_of_order_is_decided_in_this_method": false}, "notes_on_the_results": {"notes": ["Relaxing moves Bi atoms by up to 1.0 Å, so the values are of a face that has rearranged, and may no longer end as it was cut.", "Another cut of this face gives 0.54 J/m², as the mean of its two sides.", "The remaining notes are on the crystal's structure and ground state.", "The crystal lies 58 meV per atom above another structure of this formula, one built by analogy with a form of Ba₅Bi₂As, in space group Pnma.", "The magnetic order is undecided, since a rougher run with opposed spins, which are slight within the atomic spheres, ended near or below parallel spins and wasn't followed up. DFT often gives a metal weak moments that the real one lacks, so this one's may not be real.", "The ground state's bands, in r²SCAN+rVV10, touch or overlap only slightly, and that functional can close a real gap."]}, "run_times": {"this_property": ["The learned potential PET-OMat, first guess at the structure, which DFT may not use (16 atoms): 12 s on 4 vCPUs (AMD EPYC).", "The learned potential PET-OMat, screening and relaxations of candidate slabs, 3 runs (at most 96 atoms): from 66 s (1 face) to 9.5 min (16 faces) on 16 vCPUs (AMD EPYC), summing to 12 min.", "r²SCAN+rVV10 relaxation in a fixed cell, 5 runs (spin-polarised, cell with vacuum): from 2.5 min (32 atoms, 20 k-points, 5 steps) to 20 min (64 atoms, 10 k-points, 11 steps) on 16 vCPUs, summing to 49 min.", "r²SCAN+rVV10 relaxation in a fixed cell (64 atoms, 12 k-points, spin-polarised, cell with vacuum, 8 steps): 23 min on 32 vCPUs (Intel Xeon).", "r²SCAN+rVV10 single point, 9 runs (spin-polarised): from 44 s (16 atoms, 294 k-points) to 12 min (64 atoms, 21 k-points, cell with vacuum) on 16 vCPUs, summing to 39 min.", "r²SCAN+rVV10 single point (64 atoms, 24 k-points, spin-polarised, cell with vacuum): 11 min on 32 vCPUs (Intel Xeon).", "r²SCAN+rVV10 single point with band energies (64 atoms, 24 k-points, bands at 14 k-points, spin-polarised, cell with vacuum): 17 min on 32 vCPUs (Intel Xeon).", "Together these used 54 vCPU-hours.", "These runs were for 5 cuts of its faces together."]}}